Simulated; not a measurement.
{"formula": "BaSe2", "space_group": "C2/c", "property": "Seebeck coefficient against doping and temperature", "of": {"carriers": "holes"}, "method": {"name": "Boltzmann equation at a constant relaxation time, on r²SCAN's bands with spin–orbit coupling and without rVV10", "program": "The DFT code and BoltzTraP2 26.3.1", "known_error": "In our tests on 18 doped crystals with gaps under 1 eV in r²SCAN, it missed 76 measured coefficients by 24 μV/K in the median, and nine in ten by under 100. Our checks add no k-points between the lines that a note describes, so a value can occasionally be off by several times what they show, above all where many bands cross near an edge, as in a supercell."}, "notes": ["Each mass is that of one parabolic band with as many holes and the same conductivity or Seebeck coefficient. Those are of the holes alone, and count the undoped crystal's own among them.", "While one sign of carrier conducts, the coefficient depends on how the relaxation time changes with energy, and not on its length. The second set of values has scattering in proportion to the density of states, which in doped crystals missed measurements by more, nearly always falling short, and sometimes had the wrong sign.", "The highest power factor is sought among the dopings of 10¹⁷ to 10²¹ per cm³ that give the coefficient the carriers' own sign, and leave the Fermi level within 0.5 eV of the gap.", "Doping only moves the Fermi level in the static crystal's bands, which is crude at 10²¹ per cm³. Phonon drag and polarons are left out, and whether the crystal can be so doped or so heated isn't calculated."], "caution": "Some of these results are doubtful; see the notes after them.", "values": {"net_doping_per_cm3": [1e+18, 1e+19, 1e+20, 1e+21], "seebeck_coefficient_microvolt_per_K": {"300 K": [651, 453, 258, 82], "600 K": [718, 524, 326, 136], "900 K": [-327, 490, 364, 171]}, "seebeck_coefficient_with_scattering_by_density_of_states_microvolt_per_K": {"300 K": [null, null, null, null], "600 K": [682, 494, 297, null], "900 K": [-528, 376, 332, 138]}, "seebeck_coefficient_by_axis_microvolt_per_K": {"best conducting": {"300 K": [null, null, null, 77], "600 K": [null, null, null, 127], "900 K": [-393, 466, 356, 163]}, "second": {"300 K": [null, null, null, 93], "600 K": [null, null, null, 147], "900 K": [null, 524, 376, 180]}, "third": {"300 K": [null, null, null, null], "600 K": [null, null, null, null], "900 K": [null, null, null, null]}}, "conductivity_over_relaxation_time_1e18_per_ohm_m_s": {"300 K": [null, null, null, 15], "600 K": [null, null, null, 14], "900 K": [0.065, 0.14, 1.3, 12]}, "conductivity_over_relaxation_time_by_axis_1e18_per_ohm_m_s": {"best conducting": {"300 K": [null, null, null, 31], "600 K": [null, null, null, 27], "900 K": [0.15, 0.27, 2.5, 23]}, "second": {"300 K": [null, null, null, 14], "600 K": [null, null, null, 13], "900 K": [0.045, 0.13, 1.2, 11]}, "third": {"300 K": [null, null, null, null], "600 K": [null, null, null, null], "900 K": [null, null, null, null]}}, "undoped_seebeck_coefficient_microvolt_per_K": {"600 K": -749, "900 K": -549}, "undoped_seebeck_coefficient_with_scattering_by_density_of_states_microvolt_per_K": {"600 K": -837, "900 K": -624}, "undoped_seebeck_coefficient_by_axis_microvolt_per_K": {"best conducting": {"600 K": -793, "900 K": -584}, "second": {"600 K": -643, "900 K": -462}, "third": {"600 K": null, "900 K": null}}, "undoped_conductivity_over_relaxation_time_1e18_per_ohm_m_s": {"600 K": 0.0018, "900 K": 0.089}, "undoped_conductivity_over_relaxation_time_by_axis_1e18_per_ohm_m_s": {"best conducting": {"600 K": 0.0042, "900 K": 0.21}, "second": {"600 K": 0.0012, "900 K": 0.057}, "third": {"600 K": null, "900 K": null}}, "undoped_carriers_of_each_sign_per_cm3": {"600 K": 1.7e+16, "900 K": 8.8e+17}, "fermi_level_below_the_valence_band_top_eV": {"300 K": [-0.14, -0.08, -0.01, 0.09], "600 K": [-0.32, -0.2, -0.08, 0.07], "900 K": [-0.5, -0.35, -0.17, 0.04]}, "conductivity_mass_in_electron_masses": {"300 K": [null, null, null, 1.8], "600 K": [null, null, null, 2.1], "900 K": [2.1, 2.1, 2.2, 2.4]}, "seebeck_mass_in_electron_masses": {"300 K": [null, null, 3.4, 2.9], "600 K": [2.9, 2.9, 2.9, 2.6], "900 K": [2.7, 2.7, 2.6, 2.5]}, "highest_power_factor_over_relaxation_time_1e10_W_per_m_K2_s": {"300 K": null, "600 K": null, "900 K": 35}, "doping_at_that_power_factor_per_cm3": {"300 K": null, "600 K": null, "900 K": 9e+20}, "seebeck_coefficient_at_that_power_factor_microvolt_per_K": {"300 K": null, "600 K": null, "900 K": 180}, "gap_of_these_bands_eV": 1.0}, "structure": {"cell": {"a": 9.775, "b": 4.915, "c": 9.314, "beta": 117.87}, "sites": [["Ba", "4e", 0, 0.1279, 0.25], ["Se", "8f", 0.1567, 0.3711, 0.0271]], "relaxed_in": "r²SCAN+rVV10", "starting_structure": "a measured one from the Crystallography Open Database"}, "ground_state": {"method": "r²SCAN+rVV10", "program": "dft", "energy_above_hull_meV_per_atom": 11, "magnetic_order": "none"}, "notes_on_the_results": {"notes": ["The undoped crystal's own electrons and holes change the coefficient by 10 μV/K or more up to 10¹⁹ per cm³ at 900 K, and the second set's often at heavier doping and lower temperature too. Those values, of which some even have their sign reversed, hang on the gap, and on giving electrons and holes the same relaxation time. r²SCAN usually makes a gap too narrow. HSE06 gives these bands a gap of 1.58 eV.", "The bands have a gap of 1.00 eV, against a gap of 1.04 eV without spin–orbit coupling.", "Within 0.3 eV of their top, the valence bands have maxima at the zone-boundary point k = (0.5, 0.5, −0.5) (2 valleys) and at Γ (one valley, 0.17 eV lower). Here k is in the reciprocal axes of the conventional cell. Valleys with a barrier of under 15 meV between them count as one. Where two bands cross, the interpolation can make the crossing look like a valley.", "The sums count the calculated bands' states within 1.2 eV of the band edges, with BoltzTraP2's limit on the Fermi function's argument (fd._FD_XMAX) set to 60. For the second set, our script finds the mean squared velocity at each energy in bins of 0.005 meV, on up to eight randomly shifted k-meshes.", "BoltzTraP2 interpolated the bands from 5,290 k-points that symmetry leaves distinct, and misses further points near the edges by about 1 meV. The crystal's lattice planes lie up to 8.2 Å apart, so each k-point near a band edge was put on a line of 16 across the zone, at right angles to those planes. As a check, the sums were repeated with lines of half as many, and with a Fourier series that is smoother from one line to the next, each time with other random shifts. That changes the given tables of Seebeck coefficients and conductivities by 5% or less, with a coefficient's size taken as at least 86 μV/K and at most 500. Any that it changes by over 5%, or doesn't give, is null, as is an axis's coefficient wherever its conductivity is. So is any mass or power factor that rests on one, or itself changes by over 10%, or whose best doping isn't settled.", "The undoped values hang on the gap, and the coefficient above all on the assumption that electrons and holes have the same relaxation time. At 600 K they hold only for a perfect crystal, since a real one's defects can outnumber so few carriers. At 300 K so few carriers cross the gap that they aren't given.", "The values without an axis are for grains of all orientations side by side. In so low a symmetry the axes are the conductivity's principal ones, which are found anew at each doping and temperature. It can conduct under 5% as well along the third as it does at best, so the coefficient there is of little use, and a few carriers of the other sign can set it.", "The remaining notes are on the crystal's structure and ground state.", "At its size, the gap in r²SCAN+rVV10 is typically 20 to 40% too narrow, by our tests, and can be under half the real one."]}, "run_times": {"this_property": ["r²SCAN single point, 2 runs (6 atoms): 7 s (60 k-points) and 14 s (240 k-points) on 4 vCPUs (AMD EPYC).", "r²SCAN single point with band energies, 4 runs (6 atoms, 60 k-points): from 6 s (bands at 15 k-points) to 15 s (bands at 103 k-points) on 4 vCPUs (AMD EPYC), summing to 40 s.", "r²SCAN+SOC single point with band energies, 4 runs (6 atoms, 60 k-points): from 13 s (bands at 69 k-points) to 42 s (bands at 271 k-points) on 16 vCPUs (AMD EPYC), summing to 1.8 min.", "r²SCAN+SOC single point with band energies, 19 runs (6 atoms, 60 k-points): from 97 s to 8.2 min (both of those: bands at 245 k-points) on 4 vCPUs (Intel Xeon), summing to 86 min.", "BoltzTraP2, band interpolation and Boltzmann transport, 3 runs (6 atoms, 6 bands): from 3.6 min (2,650 irreducible k-points) to 9.2 min (5,290 irreducible k-points) on 16 vCPUs (AMD EPYC), summing to 19 min.", "BoltzTraP2, band interpolation and search for valleys (6 atoms, 6 bands, 632 irreducible k-points): 22 s on 4 vCPUs (AMD EPYC).", "Together these used 11 vCPU-hours."]}}